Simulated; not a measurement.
{"film": "amorphous In–Ga–Zn oxide (In:Ga:Zn = 5:1:6)", "defect": "an oxygen vacancy", "method": "Plane-wave PAW DFT in VASP 6.6.1, with the potentials In_d, Ga_d_GW, Zn, O and H, at 450 eV, in a periodic amorphous cell of about 72 metal atoms, made self-consistent at the one k-point (¼, ¼, ¼). Each run begins with a rough one in PBEsol, which in a charged cell gives a BRMIX warning, as it starts from neutral atoms. Every run is a single point at a structure that r²SCAN relaxed in our DFT code, in a cell that a learned potential had quenched. A defect's structure is a minimum from a search about one site. It needn't be the lowest there, nor its charge the stable one. The cell has one defect for about 100 O, and a uniform background cancels any charge. Its O are matched to the perfect film's by the least movement, which also names any vacant site, and a distance from the defect is from the nearest of that site and its H. r²SCAN and LAK are meta-GGAs, and HSE06 is a screened hybrid. A shift is a core electron's binding energy, as XPS sees it, less its element's mean in the perfect cell. An initial-state shift has no hole, and is that of the depth of r²SCAN's 1s level, for the metals too. A shift with the hole comes from the cost in total energy of taking an electron from one atom's O 1s, In 3d, Ga 2p or Zn 2p shell and out of the cell, while the valence electrons relax, without spin, and the atoms and the other core electrons are held. That cost less the 1s level's depth is set against its mean over eight O, or two atoms of that metal, drawn at random from the perfect cell, and the difference is added to the initial-state shift. A defect's cell is aligned with the perfect one on the levels of the half of the atoms that lie furthest from the defect. The atoms described are any hydroxyl's O, the nearest metal to any H on metal and, where electrons are trapped, the nearby metal or pair of metals whose spheres gain most s electrons in r²SCAN. Beside an H, those must also match the metals that hold the electrons in our DFT code. If that leaves no O or no metal, the most changed one is added, which is that within 4 Å whose 1s level the defect moves most, up or down. In, Ga and Zn count as bonded to O within 2.65, 2.35 and 2.5 Å, and to H within 2.45, 2.2 and 2.25, and H to O within 1.3.", "film's_making": "The film is modelled by 7 cubic, periodic and stoichiometric cells of 162 atoms, with no surface and no hydrogen of their own. A learned potential cooled each from a melt, at 10 K/ps from 1,900 to 700 K, at no pressure. 1 more of this film's cells was dropped for beginning to crystallise. r²SCAN relaxed the cells to zero pressure, though a cube keeps a shear stress of about 1 GPa, and aged them: it put a vacancy (neutral, and +2) or a proton at each O, or a hydride beside each metal atom, relaxed, undid that and relaxed again, and kept any form that was over 0.04 eV lower with no O–O or metal–metal bond. A wider search can still find lower ones. A sputtered or ALD film isn't made so, and its structure may differ.", "known_errors": "An initial-state shift can have the wrong sign beside a defect: in our first 450 or so defects, r²SCAN's hole added 0.4 to 1.0 eV at a hydroxyl, and took 0.3 to 1.0 eV from a metal with trapped electrons, 0.2 ± 0.1 from a hydride's metal and 0.1 ± 0.2 from an O beside a vacancy. Beside a charged defect that was alone, with no free carriers, the shifts would be roughly 0.2 eV higher for each positive charge and lower for each negative one, which can be 100% of them, and that isn't added. The few drawn atoms leave the zero of the shifts with a hole unsure by about 0.04 eV, or 8% of a shift of 0.5 eV. In five defects' cells, a cutoff of 600 eV or four k-points moved r²SCAN's shifts by at most 0.01 eV, or 2% of their mean size. Between gases, such shifts were within about 5% of those of PySCF with all electrons, though each metal had only two or three gases. No larger cell was tried, and no second code has repeated a film.", "lab_check": "Against hydroxyls' measured O 1s shifts in eight crystalline hydroxides and oxyhydroxides, r²SCAN's were 14% (0.16 eV) off on average, mostly too small, which passes our bar of 25%. LAK's and HSE06's were 12% off. In amorphous InGaZnO₄, ZnGa₂O₄ and ZnAl₂O₄, seven separations of O 1s from a metal's line, less the same in that metal's own oxide, were 92% (0.23 eV) off in r²SCAN, which misses that bar, though the sources themselves scatter by 0.1 to 0.3 eV. The shifts of metal–metal bonds in GaSe and InSe had the right sign and were 33% too small, but are too few for a test. No shift at a vacancy or a hydride was checked.", "series": "XPS shifts: oxygen vacancies in amorphous In–Ga–Zn oxide (In:Ga:Zn = 5:1:6)", "cell": {"name": "cell 2, site 145", "atoms_with_no_defect": "In30 Ga6 Zn36 O90", "side_Å": 12.76, "film's_density_g/cm³": 6.14}, "charge": "+2", "metals_about_the_vacant_site_in_the_perfect_film": "In3", "atoms_within_4_Å_of_the_defect_or_described_below,_by_their_numbers_in_this_cell,_xyz_in_Å": "the vacant site: 0.00 0.00 0.00; In 3: -0.15 0.80 2.19; In 2: -1.87 -1.07 -1.18; O 79: 1.75 1.02 1.45; O 141: -0.09 -1.30 -2.15; O 102: -0.60 2.61 0.98; O 118: -2.04 0.98 -1.88; O 115: -1.42 -2.55 0.34; O 119: -0.09 -1.30 2.69; In 8: 1.93 -0.68 -2.19; In 23: -2.02 2.47 -0.53; O 103: 1.62 1.41 -2.45; In 21: 0.39 -3.01 1.36; Zn 39: 3.13 -0.34 1.14; O 78: -3.43 -0.61 0.18; O 122: -2.19 0.66 2.77; O 149: 3.57 -0.36 -0.80; O 85: 2.36 -2.25 1.78; In 17: 1.52 3.15 1.40", "about_this_form": ["The film doesn't go back once this defect is undone, so its changes include a lasting rearrangement."], "atoms": [{"line": "O 1s of atom 103", "is": "the most changed O within 4 Å", "neighbours_(and_how_many_O_each_metal_has)": "Ga at 1.85 Å (4 O), Zn at 2.03 Å (4 O), In at 2.13 Å (5 O)", "from_the_defect_Å": 3.26, "in_the_perfect_film": "Ga at 1.92 Å (4 O), Zn at 2.16 Å (4 O), In at 2.20 Å (5 O), In at 2.25 Å (5 O)", "moved_from_there_Å": 0.43, "initial-state_shift_in_r²SCAN_eV": -0.15, "of_which_the_change_from_the_perfect_film_eV": -0.79, "shift_with_the_hole_eV": {"r²SCAN": -0.05, "LAK": -0.02, "HSE06": -0.06}}, {"line": "In 3d of atom 2", "is": "the most changed metal within 4 Å", "neighbours": "O at 2.05, 2.12, 2.17, 2.17 and 2.20 Å; nearest metal Zn at 2.96 Å", "from_the_defect_Å": 2.46, "in_the_perfect_film": "O at 2.09, 2.16, 2.18, 2.19, 2.21 and 2.44 Å; nearest metal Zn at 2.99 Å", "moved_from_there_Å": 0.26, "initial-state_shift_in_r²SCAN_eV": 0.35, "of_which_the_change_from_the_perfect_film_eV": 0.64, "shift_with_the_hole_eV": {"r²SCAN": 0.31, "LAK": 0.31, "HSE06": 0.34}}], "other_atoms_within_4_Å": {"columns": "the atom (and its neighbours), its distance from the defect in Å, its initial-state shift in r²SCAN, and the change in that from the perfect film, in eV", "rows": ["In 3 (5 O, was 6 O) 2.34 0.42 0.48", "O 79 (In2Zn) 2.49 0.18 0.31", "O 141 (In2Zn) 2.51 -0.04 0.43", "O 102 (In4) 2.85 0.44 0.43", "O 118 (In2Ga) 2.94 0.38 0.64", "O 115 (In2Zn2) 2.94 0.23 0.21", "O 119 (In4) 2.99 0.72 0.07", "In 8 (5 O) 3.00 0.05 -0.14", "In 23 (4 O, was 5 O) 3.24 0.48 0.57", "In 21 (5 O) 3.32 0.10 0.00", "Zn 39 (4 O) 3.35 0.20 0.02", "O 78 (In2Zn2) 3.49 0.07 0.28", "O 122 (In2GaZn) 3.60 0.61 0.25", "O 149 (InZn3) 3.68 0.45 -0.04", "O 85 (In3Zn) 3.71 0.82 0.07", "In 17 (5 O) 3.77 0.23 0.18"]}, "initial-state_shifts_in_r²SCAN_of_the_cell's_89_O": {"mean_change_from_the_perfect_film_of_the_11_within_4_Å_eV": 0.17, "greatest_eV": {"here": 0.82, "at_the_same_sites_in_the_perfect_film": 0.75}, "number_over_+0.8_eV": {"here": 1, "at_the_same_sites_in_the_perfect_film": 0}}, "rough_addition_to_the_shifts_beside_the_defect_if_it_were_alone,_with_no_background_or_free_carriers,_as_a_point_charge_in_the_film's_calculated_static_permittivity_eV": 0.39, "mean_seconds_for_one_hole_on_16_vCPUs,_with_the_last_two_starting_from_r²SCAN's_orbitals": {"the start in PBEsol": 227, "r²SCAN": 374, "LAK": 417, "HSE06": 2403}, "run_times": ["r²SCAN ground state, with core levels and field gradients, in VASP, 2 runs (161 to 162 atoms): 599 to 861 s each on 16 vCPUs (AMD EPYC).", "single points with a core hole in r²SCAN, then LAK, then HSE06, in VASP, 2 runs (161 atoms): 3,161 to 3,686 s each on 16 vCPUs (AMD EPYC).", "LAK ground state, with core levels and field gradients, in VASP (161 atoms): 692 s on 16 vCPUs (AMD EPYC).", "HSE06 ground state, with core levels and field gradients, in VASP (161 atoms): 2,614 s on 16 vCPUs (AMD EPYC)."]}